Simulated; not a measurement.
{"formula": "K2CuRhBr6", "space_group": "Fm-3m", "property": "refractive index and optical absorption", "method": {"name": "r²SCAN+rVV10 by independent particles, moved to HSE06's gap, without excitons, local fields, phonons or spin–orbit coupling", "program": "dft"}, "notes": ["The onsets share the error of HSE06's gap. In our tests on 13 compounds of Ru, Rh or Os without moments, to which it gave under 2.3 eV, HSE06's gap was always wider than the measured one, by 0.35 eV on average.", "The remaining notes are on the crystal's structure and ground state.", "r²SCAN binds monovalent Cu in halides too weakly against divalent Cu and the metal, by 0.3 to 0.5 eV for each Cu atom in our tests against measurement. So it makes the real CuCl, CuBr and CuI unstable, and halides with less Cu too stable.", "r²SCAN+rVV10 puts Cu's and Ag's filled d levels too high, so such a compound's gap is typically 1 to 2 eV too narrow, and can close."], "caution": "Some of these results are doubtful; see the notes after them.", "structure": {"cell": {"a": 10.188}, "sites": [["K", "8c", 0.25, 0.25, 0.25], ["Cu", "4a", 0, 0, 0], ["Rh", "4b", 0.5, 0.5, 0.5], ["Br", "24e", 0.2533, 0, 0]], "relaxed_in": "r²SCAN+rVV10", "starting_structure": "a calculated one from the Open Quantum Materials Database"}, "values": {"refractive_index_at_long_wavelengths": 2.65, "electronic_permittivity": 7.01, "refractive_index_at_589_nm": 3.94, "abbe_number": null, "onset_of_direct_absorption_at_1_per_μm_eV": 1.98, "onset_above_band_gap_eV": 0.97, "onset_of_direct_absorption_at_10_per_μm_eV": 2.19, "direct_absorption_at_589_nm_per_μm": 2.7, "efficiency_of_an_ideal_solar_cell_0.5_μm_thick_by_direct_absorption_percent": 10.7}, "ground_state": {"method": "r²SCAN+rVV10", "program": "dft", "energy_above_hull_meV_per_atom": 47, "magnetic_order": "none"}, "notes_on_the_results": {"notes": ["The shift to HSE06's gap, of 1.07 eV, is probably set by d or f levels. It would then be false for the other transitions, and this spectrum far from the real one.", "Every transition is moved up by 1.07 eV, which makes the least direct gap 1.46 eV, as in HSE06. The band gap in HSE06 is 1.02 eV, and without phonons nothing is absorbed between the two.", "The transition across r²SCAN+rVV10's least direct gap, at X, is forbidden or nearly so: its Kane energy 2|p|²/m is under 0.01 eV. The first transition at that point whose mean Kane energy is 1 eV or more lies 1.20 eV higher.", "Direct absorption that is under 1 per μm, but can still matter in a thick piece, begins at the least direct gap of 1.46 eV.", "Up to 8 eV, the mean ε₂, smoothed by 0.1 eV, has peaks of 22 at 2.6 eV and 2.5 at 5.4 eV.", "Light of 589 nm lies above the direct gap, so the index there is the real part of a complex one, which we haven't tested and which can change fast with the wavelength. The index rises by 1.1735 from 656 to 486 nm, for an Abbe number of 2.5, which doesn't count, since the crystal absorbs at or near those wavelengths.", "Sunlight (AM1.5G) offers 47.3 mA/cm² above the band gap of 1.02 eV, of which a film 500 nm thick on a mirror, with no reflection at its front, absorbs 16.7 by direct transitions. With only the radiative loss of a perfect absorber with that gap, a film's efficiency would be 10.7%. With so indirect a gap a real film also absorbs with a phonon's help, as silicon does, and could be far more efficient. That is as uncertain as the absorption near the edge.", "The shift exceeds the gap that it corrects, so the strength of the absorption near the edge is uncertain.", "Spin–orbit coupling, which is left out, narrows the band gap by 0.06 eV, and may move the onsets by as much."], "on_the_method": {"known_error": "In our test on pyrite, in which so large a shift was set by d levels, this method put the edge of absorption over 1 eV too high."}}, "run_times": {"this_property": ["HSE06 single point (10 atoms, 4×4×4 k-mesh): 22 s on 16 vCPUs (Intel Xeon).", "r²SCAN+rVV10 single point with independent-particle optics (10 atoms, 5×5×5 k-mesh, 101 bands, k·p interpolation between the k-points): 41 s on 4 vCPUs (Intel Xeon).", "r²SCAN+rVV10 single point with independent-particle optics (10 atoms, 5×5×5 k-mesh, 1 k-point for the optics, 19 empty bands): 29 s on 4 vCPUs (Intel Xeon).", "Together these used 11 vCPU-minutes."]}}